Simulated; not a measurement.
{"formula": "Au2HfAl", "space_group": "Fm-3m", "property": "relaxed structure and ground state", "method": {"name": "vdW-DF3-opt2", "program": "VASP 6.6.1", "in_general": "The crystal is relaxed with density functional theory in VASP, a plane-wave PAW code, using vdW-DF3-opt2, a nonlocal van der Waals functional, with spin. DFT starts from a learned potential's guess (PET-MAD or PET-OMat) where that lies near the starting structure, and from the starting structure too where the guess goes far. A few collinear magnetic orders are tried wherever a moment survives, and the relaxation keeps the starting symmetry unless such an order lowers it. All this is at 0 K, for perfectly ordered crystals, without zero-point energy, spin–orbit coupling or a Hubbard U. VASP gives the energies, forces and stresses, and our own optimiser moves the atoms and the cell, with the stress corrected for the finite cutoff."}, "values": {"volume_Å3_per_atom": 17.74, "density_g_per_cm3": 14.03, "formation_energy_eV_per_atom": -0.53, "band_gap_eV": 0.0, "magnetic_order": "none"}, "structure": {"cell": {"a": 6.572}, "sites": [["Au", "8c", 0.25, 0.25, 0.25], ["Hf", "4a", 0, 0, 0], ["Al", "4b", 0.5, 0.5, 0.5]], "relaxed_in": "vdW-DF3-opt2", "starting_structure": "a calculated one from the Materials Project", "before_relaxation": {"space_group": "Fm-3m", "cell": {"a": 6.624}, "sites": [["Au", "8c", 0.25, 0.25, 0.25], ["Hf", "4a", 0, 0, 0], ["Al", "4b", 0.5, 0.5, 0.5]]}}, "notes_on_the_results": {"notes": ["Relaxed Au₂HfAl: space group Fm-3m, 4 atoms in the primitive cell, 17.74 Å³ per atom, 14.03 g/cm³", "Neighbours: Au has 4 Al at 2.85 Å, 4 Hf at 2.85 Å and 6 Au at 3.29 Å. Hf has 8 Au at 2.85 Å and 6 Al at 3.29 Å. Al has 8 Au at 2.85 Å and 6 Hf at 3.29 Å.", "Formation energy: −0.530 eV per atom, from fcc Au (space group Fm-3m), hcp Hf (space group P6_3/mmc) and fcc Al (space group Fm-3m).", "Magnetism: no moments. No lower state came from starting with parallel spins.", "Band gap (vdW-DF3-opt2): none, so it is a metal. The density of states at the Fermi level, averaged over about 0.1 eV, is 0.30 per eV per atom."]}, "run_times": {"this_calculation": ["VASP, vdW-DF3-opt2 single point, 3 runs (4 atoms, light settings): from 16 s (7×7×7 k-mesh) to 28 s (7×7×7 k-mesh, spin-polarised) on 16 vCPUs (AMD EPYC), summing to 67 s.", "The learned potential PET-OMat, finite-difference Hessian to precondition DFT's relaxation, 2 runs (4 atoms): 11 to 13 s each on 4 vCPUs (AMD EPYC).", "VASP, vdW-DF3-opt2 relaxation, 2 runs (4 atoms, 3 steps): 62 s (7×7×7 k-mesh) and 1.8 min (12×12×12 k-mesh) on 16 vCPUs (AMD EPYC).", "VASP, vdW-DF3-opt2 single point with band energies (4 atoms, 9×9×9 k-mesh, bands at 72 k-points): 51 s on 16 vCPUs (Intel Xeon).", "Together these used 79 vCPU-minutes."]}}